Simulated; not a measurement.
{"formula": "SbS2", "space_group": "C2/m", "property": "one free layer's structure and bands, and the energy to peel it off the crystal", "method": {"name": "r²SCAN+rVV10, with HSE06 for the gap that is marked so", "program": "dft", "known_error": "In our tests its exfoliation energies lay within the wide scatter of measurements for three crystals and 35% under the one measurement for a fourth, the gaps of 11 monolayers were on average a fifth narrower than tunnelling spectra give on a substrate (which itself narrows them), and the ionisation energies of three dichalcogenides were within 0.15 eV of the usual values on a substrate, so that with the narrow gaps their affinities came out 0.4 to 0.6 eV too large, while wide-gap BN's ionisation energy was 1.5 eV too small. Those tests were all without HSE06."}, "notes": ["Here k is in the reciprocal vectors of the layer's cell.", "The layer's other figures leave out spin–orbit coupling.", "The layer was relaxed with about 14 Å of vacuum between its images, keeping its symmetry, and wasn't tested for distortions or unstable vibrations. Its cell is converged to about 0.3% by its stress, with any steps made between relaxations in fixed cells.", "The space group and the ground state are the bulk crystal's, as are the sizes of the errors in the later notes, though their warnings about the method hold for the layer too.", "The remaining notes are on the crystal's structure and ground state.", "Without spin–orbit coupling, a narrow gap in r²SCAN+rVV10 of a compound of Sb, Te, Hg or Tl can be too wide as well as too narrow."], "caution": "Some of these results are doubtful; see the notes after them.", "structure": {"free_layer": {"layer_group_in_its_standard_setting": "c2/m11", "cell": {"a": 3.896, "b": 7.124, "gamma": 105.87}, "columns": ["element", "x", "y", "height_Å"], "atoms": [["Sb", 0.3305, 0.661, -1.203], ["Sb", 0.6695, 0.339, 1.203], ["S", 0.6878, 0.3757, -1.199], ["S", 0.9716, 0.9431, -0.95], ["S", 0.0285, 0.0569, 0.95], ["S", 0.3122, 0.6243, 1.199]], "relaxed_in": "r²SCAN+rVV10"}, "bulk_crystal": {"cell": {"a": 13.69, "b": 3.927, "c": 5.506, "beta": 109.31}, "sites": [["Sb", "4i", 0.1412, 0, 0.2554], ["S", "4i", 0.2185, 0, 0.7259], ["S", "4i", 0.4944, 0, 0.6824]], "relaxed_in": "r²SCAN+rVV10", "starting_structure": "a calculated one from the Alexandria database"}}, "values": {"exfoliation_energy_meV_per_Å2": 30.3, "exfoliation_energy_meV_per_atom": 136, "layer_band_gap_eV": 1.65, "layer_gap_is_direct": false, "layer_least_direct_gap_eV": 1.83, "layer_valence_top_at": "a point near k = (0.4, −0.18)", "layer_conduction_bottom_at": "Γ", "layer_band_gap_hse06_eV": 2.15, "layer_band_gap_with_spin_orbit_eV": 1.6, "layer_ionisation_energy_eV": 5.02, "layer_electron_affinity_eV": 3.36, "layer_magnetic_order": "none", "layer_thickness_between_outermost_nuclei_Å": 2.41, "layer_strain_when_freed_percent": {"least": -0.8, "greatest": 0.1}, "layer_spacing_in_the_crystal_Å": 5.2, "shortest_contact_between_layers_Å": 3.42}, "ground_state": {"method": "r²SCAN+rVV10", "program": "dft", "energy_above_hull_meV_per_atom": 27, "magnetic_order": "none"}, "notes_on_the_results": {"notes": ["Where the edges lie is less sure than the gap, since other valleys may come close.", "In HSE06, by the DFT code, at the same positions and without spin–orbit coupling, the layer's gap is 2.15 eV, indirect by 0.15 eV. The crystal's gap in HSE06 is 1.35 eV.", "In the DFT code's r²SCAN+rVV10, the layer's gap is 1.60 eV with spin–orbit coupling and 1.65 eV without.", "The shortest contact between the crystal's layers is Sb–S, which may be partly a chemical bond, unlike those in the van der Waals crystals of our tests.", "The remaining notes are on the crystal's structure and ground state.", "Another structure of this formula, one built by analogy with a form of BiS₂, in space group C2/m too but with its atoms arranged differently, lies 20 meV per atom below the crystal."]}, "run_times": {"this_property": ["r²SCAN+rVV10 single point, 6 runs (6 atoms): from 16 s (15 k-points, cell with vacuum) to 58 s (64 k-points, cell with vacuum) on 4 vCPUs, summing to 3.3 min.", "r²SCAN+rVV10 single point, 3 runs (6 atoms, 448 k-points): 6 to 13 s each on 16 vCPUs, summing to 28 s.", "r²SCAN+rVV10 relaxation in a fixed cell, 4 runs (6 atoms, 64 k-points, cell with vacuum): from 25 s (4 steps) to 58 s (3 steps) on 16 vCPUs, summing to 2.5 min.", "r²SCAN+rVV10 single point with band energies, 2 runs (6 atoms, bands at 61 k-points, cell with vacuum): 7 s (36 k-points) and 7 s (24 k-points) on 16 vCPUs (AMD EPYC).", "r²SCAN+rVV10 single point with band energies, 2 runs (6 atoms, bands at 26 k-points, cell with vacuum): 30 s (24 k-points) and 44 s (36 k-points) on 4 vCPUs (Intel Xeon).", "HSE06 single point with band energies, 2 runs (6 atoms): 59 s (135 k-points, bands at 8 k-points) and 72 s (24 k-points, bands at 6 k-points, cell with vacuum) on 16 vCPUs (AMD EPYC).", "r²SCAN+rVV10+SOC single point with band energies (6 atoms, 15 k-points, bands at 14 k-points, cell with vacuum): 13 s on 16 vCPUs (AMD EPYC).", "Together these used 1.8 vCPU-hours."]}}